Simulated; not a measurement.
{"formula": "K2Mg3SiAs4", "space_group": "C222", "property": "spin–orbit splittings at the band edges", "method": {"name": "r²SCAN with spin–orbit coupling", "program": "dft", "known_error": "In our tests on 11 semiconductors with no atom heavier than tellurium, r²SCAN's split-off energies were typically 5% under the measured ones (in Carrier and Wei, arXiv:cond-mat/0403409), while its gaps are usually too narrow, and its spin splittings have had only one test against measurement (Sakano et al., arXiv:1205.3005)."}, "notes": ["The bands, and so the gap, were made self-consistent with spin–orbit coupling, with no atom moved.", "Coordinates of k are in the reciprocal axes of the conventional cell.", "The remaining notes are on the crystal's structure and ground state.", "The gap in r²SCAN+rVV10 is typically 20 to 30% too narrow, by our tests."], "values": {"r²SCAN_gap_without_the_coupling_eV": 1.29, "r²SCAN_gap_with_the_coupling_eV": 1.27, "valence_top_at": "near k = (0, 0, 0.4)", "conduction_bottom_at": "near k = (0.52, 0, 0.5)", "valence_spin_splitting_meV": 25, "conduction_spin_splitting_meV": 3}, "structure": {"cell": {"a": 6.022, "b": 14.05, "c": 6.024}, "sites": [["K", "4k", 0.25, 0.25, 0.2589], ["Mg", "2a", 0, 0, 0], ["Mg", "2b", 0, 0.5, 0], ["Mg", "2c", 0.5, 0, 0.5], ["Si", "2d", 0, 0, 0.5], ["As", "8l", 0.2265, 0.1055, 0.7269]], "relaxed_in": "r²SCAN+rVV10", "starting_structure": "a calculated one, made by putting other elements into a structure from the Materials Project or the Crystallography Open Database and relaxing it with the learned potential PET-OMat"}, "ground_state": {"method": "r²SCAN+rVV10", "program": "dft", "energy_above_hull_meV_per_atom": 10, "magnetic_order": "none"}, "notes_on_the_results": {"notes": ["Without the coupling, neither edge is a threefold level that lies clear of the other bands, so no split-off energy is given.", "Spins at the valence edge: the band's two branches lie 25 meV apart. The edge lies 0.109 Å⁻¹ from the zone-boundary point k = (0, 0, 0.5), where time reversal makes them meet, and 26 meV higher than the band there. That is more than the splitting, so the edge has been moved by something else, and no linear coefficient describes it. Close to that point the band's branches part by 2αk, with α of 0.17 eV Å along [0 0 1] and next to nothing across it, which doesn't count as the edge's.", "Spins at the conduction edge: the band's two branches lie 3.1 meV apart. The edge is a valley away from the k-points at which time reversal makes them meet, so it has no linear coefficient. Of such points the band comes nearest to the edge at the zone-boundary point k = (0.5, 0.5, 0.5), 72 meV higher, near which its branches part by 2αk, with α of 0.09 eV Å along [1 0 0], 0.08 along [0 0 1], and next to nothing at right angles to both."]}, "run_times": {"this_property": ["r²SCAN single point, 2 runs (10 atoms): 16 s (36 k-points) and 27 s (144 k-points) on 4 vCPUs (Intel Xeon).", "r²SCAN single point with band energies, 2 runs (10 atoms, 36 k-points): 16 s (bands at 42 k-points) and 40 s (bands at 64 k-points) on 4 vCPUs (Intel Xeon).", "r²SCAN+SOC single point with band energies (10 atoms, 36 k-points, with a search for the band edges over many further k-points): 59 s on 16 vCPUs (Intel Xeon).", "Together these used 22 vCPU-minutes."]}}